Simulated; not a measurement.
{"material": "amorphous Hf₀.₆Sm₀.₄O₁.₈ on GaN", "family": "amorphous insulators on GaN and silicon carbide", "design": {"channel": "GaN", "host": "Hf", "guest": "Sm", "share": 0.4, "nitrogen": 0}, "what": "one cell of amorphous Hf₀.₆Sm₀.₄O₁.₈", "formula": "Hf21Sm14O63", "method": "Quenched from the melt with the learned potential PET-MAD, which also gave the vibrations, and relaxed with its cell in r²SCAN (our DFT code). The gap with vibrations is from one snapshot, so its difference from the gap at rest is noisy. A gap is at Γ. It passes over one filled level for every 20 anions, and up to as many empty ones that are spread over fewer than ten atoms. The optical permittivity is from r²SCAN in VASP.", "check_against_measurements": {"summary": "Barriers for holes were compared with 18 photoemission values from three groups, mostly of simple oxides on GaN. A change of insulator within one group's values was 0.63 eV off, against 1.03 eV for predicting no change, but among the metal oxides alone it was hardly better than predicting no change. Barriers for electrons failed the same check (1.6 eV off, no better than no change), and oxynitrides, the interface's own dipole and the other properties are unchecked.", "properties": {"barrier for holes": {"bar": "missed, with an error in a change of 0.63 eV, where 0.5 was allowed and predicting no change gives 1.03", "least_change_taken_as_resolved": "0.65 eV"}}, "failed": {"barrier for electrons": "an error in a change of 1.63 eV, against a bar of 0.50 and 1.60 for predicting no change"}}, "caveats": ["The learned potential treated Sm as Y. DFT has Sm with its 4f shell in the core, so the edges leave out any 4f levels.", "The hybrid's gaps of these glasses can miss those of real films by about 2 eV either way. Silica's is 9.9 eV against a measured 8.9 (Afanas'ev and Stesmans, 2000), and MgO's barriers on GaN are 2.3 eV for holes and 0.1 for electrons, against a measured 1.2 and 2.8 (Supardan and colleagues, 2019)."], "caution": "Some of these results are doubtful; see the notes after them.", "quench_ps": 13.8, "partly_crystallised": false, "density_g_cm3": 7.955, "optical_permittivity_zz": 3.868, "gap_ev": {"r2scan": 4.262, "hse06": 5.261, "dielectric_dependent_pbe0": 6.081, "dielectric_dependent_pbe0_with_vibrations": 6.234}, "cations": {"Hf": {"anions_around": 5.762, "median_bond_angstrom": 2.075}, "Sm": {"anions_around": 7.0, "median_bond_angstrom": 2.384}}, "largest_force_left_ev_angstrom": 0.038, "structure_from_learned_potential": {"lattice_angstrom": [[11.206, 0.0, 0.0], [0.0, 11.206, 0.0], [0.0, 0.0, 11.206]], "sites_fractional": [["O", 0.0171, 0.8322, 0.9683], ["Hf", 0.0376, 0.1415, 0.5809], ["Hf", 0.0457, 0.6232, 0.2477], ["O", 0.6413, 0.0286, 0.9388], ["Hf", 0.5267, 0.386, 0.4468], ["Hf", 0.5002, 0.689, 0.2853], ["O", 0.2573, 0.4093, 0.0254], ["O", 0.896, 0.1942, 0.3585], ["Sm", 0.5138, 0.6291, 0.6116], ["O", 0.1005, 0.6778, 0.4129], ["O", 0.103, 0.2788, 0.6883], ["O", 0.6693, 0.5019, 0.473], ["O", 0.6704, 0.0582, 0.6609], ["O", 0.4627, 0.9702, 0.5972], ["Sm", 0.6138, 0.657, 0.9146], ["Sm", 0.2382, 0.0873, 0.3114], ["O", 0.9129, 0.0208, 0.5189], ["O", 0.5287, 0.3678, 0.2684], ["O", 0.264, 0.4606, 0.7941], ["Hf", 0.5288, 0.1219, 0.3176], ["O", 0.0254, 0.5587, 0.7984], ["Hf", 0.3834, 0.364, 0.8882], ["O", 0.6754, 0.5882, 0.733], ["O", 0.186, 0.9364, 0.4463], ["O", 0.0226, 0.7844, 0.6764], ["O", 0.3181, 0.7073, 0.5685], ["O", 0.2381, 0.6685, 0.9224], ["O", 0.0397, 0.3585, 0.918], ["O", 0.7216, 0.5427, 0.0412], ["Hf", 0.2661, 0.5818, 0.4262], ["O", 0.3328, 0.17, 0.6793], ["Hf", 0.7926, 0.1759, 0.2037], ["O", 0.6414, 0.7779, 0.2409], ["Hf", 0.0464, 0.9132, 0.8128], ["O", 0.1795, 0.5145, 0.568], ["O", 0.5329, 0.7769, 0.4732], ["O", 0.1403, 0.2085, 0.452], ["Sm", 0.8534, 0.6782, 0.7111], ["Hf", 0.7329, 0.9562, 0.8095], ["O", 0.6428, 0.2744, 0.5808], ["O", 0.1162, 0.054, 0.9145], ["Sm", 0.1889, 0.6553, 0.7097], ["Hf", 0.1421, 0.5183, 0.9461], ["O", 0.1816, 0.2594, 0.2149], ["Sm", 0.6745, 0.8934, 0.0933], ["Sm", 0.0078, 0.8429, 0.4766], ["O", 0.6687, 0.0209, 0.4212], ["Hf", 0.9701, 0.3851, 0.7405], ["O", 0.3927, 0.9829, 0.9036], ["O", 0.4611, 0.5672, 0.4168], ["Sm", 0.3373, 0.376, 0.2078], ["Sm", 0.872, 0.4152, 0.0238], ["O", 0.466, 0.3148, 0.0481], ["O", 0.4792, 0.5658, 0.1586], ["O", 0.6235, 0.0766, 0.1698], ["O", 0.9479, 0.2649, 0.139], ["Sm", 0.6474, 0.3909, 0.7466], ["Hf", 0.5891, 0.4333, 0.0998], ["O", 0.1229, 0.0278, 0.682], ["Sm", 0.1261, 0.2128, 0.0312], ["O", 0.8927, 0.5005, 0.6148], ["O", 0.4581, 0.2083, 0.4708], ["Sm", 0.4864, 0.1236, 0.0116], ["O", 0.846, 0.7168, 0.5038], ["Hf", 0.7743, 0.1596, 0.4978], ["O", 0.9313, 0.501, 0.3162], ["Hf", 0.8328, 0.5506, 0.4605], ["Hf", 0.263, 0.0618, 0.8058], ["O", 0.232, 0.8655, 0.7911], ["Hf", 0.0019, 0.9209, 0.1171], ["Hf", 0.5085, 0.1536, 0.6408], ["Hf", 0.6252, 0.9076, 0.5463], ["O", 0.4152, 0.9852, 0.3568], ["O", 0.819, 0.3732, 0.8358], ["O", 0.1933, 0.5241, 0.2632], ["O", 0.1283, 0.0294, 0.1635], ["Hf", 0.3657, 0.7999, 0.905], ["O", 0.7476, 0.8057, 0.9146], ["O", 0.0221, 0.5526, 0.0789], ["Sm", 0.0352, 0.3194, 0.315], ["O", 0.9903, 0.7969, 0.2416], ["O", 0.3256, 0.3982, 0.4138], ["O", 0.5043, 0.7915, 0.0204], ["O", 0.4585, 0.7144, 0.7864], ["Hf", 0.3479, 0.8658, 0.4722], ["O", 0.7221, 0.3069, 0.1033], ["O", 0.3017, 0.1997, 0.9236], ["O", 0.8499, 0.0098, 0.1351], ["O", 0.3356, 0.7474, 0.3299], ["O", 0.5177, 0.2451, 0.8048], ["O", 0.466, 0.4339, 0.6242], ["O", 0.5328, 0.4712, 0.9065], ["Sm", 0.2675, 0.3439, 0.5967], ["O", 0.6833, 0.2295, 0.3504], ["O", 0.7145, 0.8265, 0.6768], ["O", 0.3937, 0.1586, 0.2056], ["O", 0.896, 0.0047, 0.8004], ["O", 0.8917, 0.25, 0.6098]]}, "structure_after_r2scan": {"lattice_angstrom": [[11.233, 0.06, 0.117], [0.06, 11.232, -0.433], [0.117, -0.433, 11.371]], "sites_fractional": [["O", 0.9881, 0.835, 0.9587], ["Hf", 0.0441, 0.1501, 0.5796], ["Hf", 0.0482, 0.6278, 0.2644], ["O", 0.65, 0.0355, 0.9424], ["Hf", 0.5387, 0.388, 0.4397], ["Hf", 0.5049, 0.6784, 0.281], ["O", 0.2536, 0.4055, 0.0293], ["O", 0.8911, 0.2085, 0.3548], ["Sm", 0.5227, 0.6464, 0.6164], ["O", 0.1072, 0.6864, 0.4241], ["O", 0.1099, 0.2801, 0.6916], ["O", 0.6792, 0.506, 0.4864], ["O", 0.6739, 0.0448, 0.6595], ["O", 0.4768, 0.9628, 0.5732], ["Sm", 0.5826, 0.6536, 0.9408], ["Sm", 0.241, 0.0781, 0.3045], ["O", 0.9144, 0.0358, 0.51], ["O", 0.5432, 0.3941, 0.2606], ["O", 0.2705, 0.4585, 0.8042], ["Hf", 0.5339, 0.1071, 0.3236], ["O", 0.0286, 0.5637, 0.8185], ["Hf", 0.3821, 0.3533, 0.8915], ["O", 0.6726, 0.5936, 0.7554], ["O", 0.2004, 0.942, 0.4491], ["O", 0.0333, 0.7643, 0.6861], ["O", 0.3243, 0.7188, 0.566], ["O", 0.2275, 0.6822, 0.9471], ["O", 0.0427, 0.3644, 0.9141], ["O", 0.7152, 0.5416, 0.0425], ["Hf", 0.2742, 0.5815, 0.4317], ["O", 0.3262, 0.1413, 0.6585], ["Hf", 0.7927, 0.1862, 0.2032], ["O", 0.6399, 0.7644, 0.2169], ["Hf", 0.0356, 0.9136, 0.8115], ["O", 0.1902, 0.5127, 0.5687], ["O", 0.5483, 0.7755, 0.4508], ["O", 0.1424, 0.2109, 0.4512], ["Sm", 0.8592, 0.6867, 0.7784], ["Hf", 0.698, 0.9395, 0.7999], ["O", 0.6465, 0.2621, 0.5787], ["O", 0.096, 0.0654, 0.8942], ["Sm", 0.2047, 0.6541, 0.7211], ["Hf", 0.1477, 0.5225, 0.9545], ["O", 0.1819, 0.25, 0.2154], ["Sm", 0.6916, 0.8952, 0.0951], ["Sm", 0.0246, 0.8567, 0.5134], ["O", 0.6709, 0.0256, 0.4233], ["Hf", 0.9743, 0.3957, 0.7409], ["O", 0.3979, 0.9827, 0.8649], ["O", 0.4684, 0.5669, 0.4134], ["Sm", 0.3414, 0.3698, 0.2082], ["Sm", 0.8757, 0.4223, 0.0289], ["O", 0.4672, 0.3003, 0.0424], ["O", 0.4767, 0.5703, 0.1354], ["O", 0.6318, 0.078, 0.1736], ["O", 0.9483, 0.2762, 0.146], ["Sm", 0.6473, 0.394, 0.7411], ["Hf", 0.5903, 0.4251, 0.0926], ["O", 0.0987, 0.0117, 0.6685], ["Sm", 0.1205, 0.2203, 0.0271], ["O", 0.8997, 0.5233, 0.6263], ["O", 0.4583, 0.2102, 0.4699], ["Sm", 0.4771, 0.1006, 0.0194], ["O", 0.8146, 0.7582, 0.5064], ["Hf", 0.781, 0.1661, 0.4904], ["O", 0.9244, 0.5245, 0.3361], ["Hf", 0.832, 0.5803, 0.4844], ["Hf", 0.257, 0.0579, 0.7902], ["O", 0.2166, 0.8679, 0.8012], ["Hf", 0.0086, 0.9134, 0.1174], ["Hf", 0.5119, 0.1379, 0.6259], ["Hf", 0.6613, 0.886, 0.5271], ["O", 0.4205, 0.971, 0.3375], ["O", 0.8253, 0.3839, 0.8326], ["O", 0.1855, 0.5108, 0.2803], ["O", 0.1494, 0.0092, 0.138], ["Hf", 0.3491, 0.8141, 0.9148], ["O", 0.7268, 0.7957, 0.912], ["O", 0.03, 0.555, 0.093], ["Sm", 0.041, 0.334, 0.326], ["O", 0.0034, 0.7974, 0.2365], ["O", 0.3391, 0.3969, 0.4113], ["O", 0.4845, 0.8351, 0.0247], ["O", 0.4256, 0.7006, 0.8015], ["Hf", 0.3609, 0.8671, 0.4647], ["O", 0.7251, 0.3035, 0.0976], ["O", 0.2975, 0.1906, 0.9141], ["O", 0.8648, 0.0171, 0.1445], ["O", 0.3397, 0.7345, 0.3268], ["O", 0.4978, 0.2492, 0.7771], ["O", 0.4758, 0.4439, 0.6128], ["O", 0.53, 0.4567, 0.9093], ["Sm", 0.2871, 0.3377, 0.5934], ["O", 0.6738, 0.2372, 0.3515], ["O", 0.6377, 0.8128, 0.6821], ["O", 0.4043, 0.1605, 0.2166], ["O", 0.866, 0.9157, 0.761], ["O", 0.899, 0.2626, 0.6062]]}, "notes_on_the_results": {"known_limit": "Against 12 measured cases on GaN and SiC, ten of this method's conduction edges were within about 0.8 eV, as often high as low. MgO's was about 3 eV too low, and that of an oxide of Al and Ti 1.5 eV too high. So a change in the barrier for electrons between insulators was no better than predicting none. Where our DFT code holds a lanthanide's 4f shell in the core, it uses pslibrary's PAW files with an added f projector. That projector was set by agreement with VASP, so a repeat in VASP isn't wholly independent. "}, "run_times": ["r²SCAN and HSE06 on the channel's crystal in our DFT code (4 atoms): 11 s on 16 vCPUs (Intel Xeon).", "melt, quench and vibrations of the glass with PET-MAD, 6 runs (98 atoms): 1,818 to 1,900 s each on 4 vCPUs (AMD EPYC).", "r²SCAN relaxation of the glass in our DFT code, 6 runs (98 atoms): 141 to 737 s each on 16 vCPUs (AMD EPYC, Intel Xeon).", "levels of the glass in our DFT code, once with HSE06 and twice with dielectric-dependent PBE0, 6 runs (98 atoms): 332 to 904 s each on 16 vCPUs (AMD EPYC, Intel Xeon).", "melt and quench of the insulator on the channel with PET-MAD, 10 runs (275 atoms): 1,096 to 1,987 s each on 16 vCPUs (AMD EPYC).", "r²SCAN relaxation of the stack in our DFT code, 10 runs (365 atoms): 482 to 987 s each on 16 vCPUs (AMD EPYC, Intel Xeon)."]}